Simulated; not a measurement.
{"formula": "Cd3PCl3", "space_group": "P-3m1", "property": "large polarons", "method": {"name": "r²SCAN+rVV10, by Fröhlich's model and Feynman's solution of it, from the band masses, the Born charges and the vibrations at Γ, with the response to a field in r²SCAN", "program": "dft", "known_error": "In our tests on six simple semiconductors and halides, the electrons' coupling lay within 20% of the value that follows from measurements in five (listed by Devreese, arXiv:cond-mat/0004497) and was half of it in CuCl (whose measured phonon we took from memory), and holes, edges of d or f bands and compounds of Pb, Bi or Po weren't tested."}, "notes": ["Masses are in electron masses, at the polar phonons' energy from each band edge, and α is the Fröhlich coupling. The model leaves out short-range forces, which can trap a carrier whatever its α.", "Here k is in the reciprocal vectors of the cell that is given.", "The remaining notes are on the crystal's structure and ground state.", "The gap in r²SCAN+rVV10 is typically 20 to 30% too narrow, by our tests."], "values": {"electron_frohlich_coupling": 1.81, "electron_polaron_binding_meV": 38, "electron_polaron_mass_m_e": 0.39, "hole_frohlich_coupling": 13.0, "hole_polaron_binding_meV": null, "hole_polaron_mass_m_e": null, "mean_longitudinal_polar_phonon_meV": 21}, "structure": {"cell": {"a": 7.633, "c": 7.101}, "sites": [["Cd", "1a", 0, 0, 0], ["Cd", "2d", "1/3", "2/3", 0.0073], ["Cd", "3f", 0.5, 0, 0.5], ["P", "2d", "1/3", "2/3", 0.3519], ["Cl", "6i", 0.1695, 0.8305, 0.8026]], "relaxed_in": "r²SCAN+rVV10", "starting_structure": "a calculated one from the Materials Project"}, "ground_state": {"method": "r²SCAN+rVV10", "program": "dft", "energy_above_hull_meV_per_atom": 4, "magnetic_order": "none"}, "notes_on_the_results": {"notes": ["ε∞ is 4.47 and ε₀ is 10.9, and 1/ε∞ − 1/ε₀, as a mean over directions, is 0.132. The longitudinal polar modes that screen most lie between 12 and 27 meV.", "Electrons, at Γ: the conductivity mass is 0.27, and α uses ⟨√m⟩² = 0.27. Summed over the polar modes, α is 1.81, and with a mean phonon of 21 meV the length √(ħ/2mω) is 26.0 Å. The polaron is bound by 38.4 meV, and its mass is 0.39.", "Holes, at a point near k = (0.44, 0, 0.36): the conductivity mass is 15, and α uses ⟨√m⟩² = 15. Summed over the polar modes, α is 13.04, and with a mean phonon of 21 meV the length √(ħ/2mω) is 3.5 Å. The polaron is bound by 439 meV, and its mass is 10000. With the band's anisotropy, the coupling adds to the polaron's mass, to first order, as α = 17.13 would in a round band. By direction and band, the masses run from about 4.4 to 91 or more, so one mass stands for them only roughly. The polaron's binding and mass count as no value, since so strongly coupled a carrier may well trap itself and hop, which a large polaron's model doesn't describe.", "Each band within 0.12 eV of an edge is calculated out to 0.4 Å⁻¹ from it, and interpolated smoothly between the calculated directions. The conductivity mass is from the carriers' mean squared speed in those bands, by Boltzmann's weights. Their kT is set to two fifths of the phonons' energy, so that a parabolic band's current would be carried at that energy.", "For the coupling and the range of masses, a band is taken as a parabola in each direction, which understates α and the polaron's mass where it flattens further out. Where it doesn't reach the phonons' energy, the parabola is fitted where it comes nearest to that, and is rough. In the coupling, a split-off band counts by its Boltzmann factor at 300 K, or is left out if it's over 0.04 eV away and flat in some direction. A polaron's mass is the conductivity mass times the factor that Feynman's whole solution gives for the ellipsoid that best fits its band."]}, "run_times": {"this_property": ["r²SCAN+rVV10 finite-difference Γ-point phonons with their ground state (14 atoms, 48 k-points): 60 s on 16 vCPUs (AMD EPYC).", "r²SCAN DFPT permittivity and Born charges with their ground state (14 atoms, 48 k-points, further k-points of its own for the field's response): 16 s on 16 vCPUs (AMD EPYC).", "r²SCAN+rVV10 single point with band energies, 2 runs (14 atoms, 36 k-points): 10 s (bands at 56 k-points) and 13 s (bands at 204 k-points) on 16 vCPUs (AMD EPYC).", "r²SCAN+rVV10 single point with band energies (14 atoms, 36 k-points, bands at 1 k-point): 9 s on 4 vCPUs (AMD EPYC).", "Together these used 27 vCPU-minutes."]}}